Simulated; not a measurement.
{"reaction": "[Ru(H₂O)₆]²⁺ + NH₂OH ⇌ [Ru(NH₂OH)(H₂O)₅]²⁺ + H₂O", "what": "Binding of NH₂OH, to give Ru(II) with 1 × hydroxylamine, at a net charge of +2", "ligand": {"name": "hydroxylamine", "as_a_neutral_molecule": "NH₂OH", "SMILES_without_its_movable_protons,_and_with_its_donors_numbered": "[NH2:1][O-:2]"}, "about": "An equilibrium in water at 25 °C and infinite dilution, of the sort that decides what wet etches, cleans and polishes dissolve and keep in solution. A complex here has one central atom, and is given in its lowest form found, with whatever number of bound waters that has. Ions and ligands are crossed to fill series, so many of these species would really precipitate, polymerise or react further, or form too slowly to be seen, and none of that is considered.", "series": ["Binding of NH₂OH, to give M(II) with 1 × hydroxylamine, at a net charge of +2", "Binding of L, with a charge of 0, to give Ru(II) with 1 × L, at a net charge of +2", "Binding of NH₂OH, to give Ru(II) with n × hydroxylamine, at a net charge of +2"], "method": {"solvent": "There are two models of the water, both inside a continuum. The fuller one gives each solute 12 explicit outer waters, beyond any that are bound to its centre. The other has no outer waters. The continuum has no hydrogen bonds, and hydrates small or highly charged ions too weakly, so without outer waters a reaction that neutralises charge is often too favourable by many powers of ten.", "structures": "The learned potential OrbMol-v2, with a cheap continuum and corrections from DFT, searched the number of bound waters, the donors, the protons' places, the shape and the conformation. The lowest forms were then relaxed in B3LYP-D4 by PySCF, in C-PCM water with SMD's radii, with def2-SVP on H to F, def2-TZVP on heavier atoms (less the main groups' f functions), and diffuse functions on N, chalcogens and halogens. They were ranked by their free energy in ωB97M-V, the main method, less 8 kJ/mol for each bound water, which is our estimate of its gain from outer waters. The lowest was given outer waters, as were any close second and any likely form with one or two more bound waters, which may last only among outer ones. The lowest of those was then taken, by that method and the potential's vibrations, or by DFT's own where those were in doubt. It's used in every method. The model with no outer waters uses the form from which that cluster was begun, which needn't be its own lowest. Except under its clusters, a species is described below as it is with no outer waters.", "outer_waters": "The learned potential searched about 250 arrangements of the outer waters on that form, and B3LYP-D4 relaxed the whole of the likeliest cluster in which the solute keeps its protons and ligands. Its vibrations are from one-sided differences of DFT's forces, less the potential's estimate of their anharmonic error. A solute X has the chemical potential of X(H₂O)₁₂, less that of (H₂O)₁₂ at a twelfth of the liquid's concentration. One minimum so stands for the liquid's many arrangements. Bound waters may come off as it relaxes, which leaves more than 12 outer ones, and those further ones are subtracted at water's own chemical potential. The solute's conformation isn't searched again among the waters, so it may keep an inner hydrogen bond that they would really open. A free ligand, or an ion with only water's ligands, usually has the mean of two or three independent searches. Any CCSD(T) value with outer waters is ωB97M-V's, plus what CCSD(T) changes in the reaction without them, in which each proton is for this counted as H₃O⁺ less H₂O. There is none if a species has another form among the waters.", "free_energies": "All methods share the terms for nuclear motion: a rigid rotor with B3LYP-D4's unscaled harmonic vibrations, from differences of its forces, with Grimme's free-rotor entropy for modes under about 100 cm⁻¹. Small imaginary wavenumbers, which waters' nearly free turns often give, count as real. The terms include the spin's multiplicity and the symmetry number, which for a complex and its clusters is that of its donors on the nearest ideal polyhedron, halved if it's chiral and its ligand isn't. A linear complex has the whole molecule's, if that is larger. Other forms, conformers and orbital degeneracy aren't counted. Solutes are at 1 mol/L, and water is the pure liquid.", "energies": "Final energies are single points by PySCF, in the def2-TZVPD basis with density fitting, in SMD's continuum of water at 25 °C, with SMD18's radii for Br and I and at least 2 Å for each metal. Elements past Kr have def2's scalar-relativistic core potentials, and there is no other relativity, no spin–orbit coupling and no counterpoise correction. The second continuum is C-PCM, with 1.2 times the van der Waals radii (1.32 Å for H, and at least 2.4 Å for metals) and no surface tensions. The values in a vacuum are on the same structures. There most ions with two or more negative charges don't bind their last electrons, which only the basis holds in. CCSD(T) is a composite estimate of its basis limit in a vacuum, with ωB97M-V's solvation energy added: Hartree–Fock in quadruple zeta, MP2's correlation extrapolated from triple and quadruple zeta (both by PySCF), and Psi4's DLPNO-CCSD(T) less its local MP2 in triple zeta, with its normal cut-offs, but for a tight one on pairs and looser ones on triples. The bases are jun-cc-pV(n+d)Z for H, B to F and Al to Cl, cc-pwCVnZ for the d block, and aug-cc-pwCVnZ less its highest diffuse shell for the heavier p block, with core potentials from Cu on. The d block's outer cores and the heavier p block's d shells are correlated, and other cores are frozen. On 14 small reactions of ours, the local approximation was 0.014 eV (0.6% of their mean size) from canonical CCSD(T) on average, and at most 0.04 eV (3%), and bound every complex a little too weakly.", "water": "With outer waters, a water molecule's chemical potential is the step from (H₂O)₁₂ to (H₂O)₁₃, by the means of about 16 searches of each. Without them, it's that of one molecule in the continuum, at 55.34 mol/L.", "properties": "Charges, spins and Wiberg's bond orders are of ωB97M-V's orbitals in SMD, in intrinsic atomic orbitals that are built on the free atoms' Hartree–Fock orbitals. The frontier levels are that calculation's too, where the lowest empty one is often a diffuse state, and the dipole is about the centre of mass.", "tests": "Of 464 species that were searched again with twice the starts, 13 came out over 14 kJ/mol lower with outer waters, which is 2.5 powers of ten in a constant, and 13 as much higher. The largest fall was 25 kJ/mol. Of 925 searches of outer waters on ions that had several, 1 ended over 25 kJ/mol above their middle one, or the lower of two. Such a stray is left out, but wouldn't be noticed in a complex with a ligand, which nearly always has only one. In 189 reactions with no outer waters, ωB97M-V/def2-QZVPPD was 2.9 kJ/mol from the main method on average (4.2% of their free energies' mean size). In 189 reactions with no outer waters, ωB97M-V by Psi4 was 0.9 kJ/mol from the main method on average (1.3% of their free energies' mean size).", "runs": "The runs below include those on rival forms, whose warnings needn't apply to the forms that are used."}, "doubts": ["Some of these results are doubtful; see the notes after them."], "results": [{"model": "with 12 outer waters", "equation": "[Ru(H₂O)₆]²⁺ + NH₂OH ⇌ [Ru(NH₂OH)(H₂O)₅]²⁺ + H₂O", "known_error": "Against 553 binding constants that were measured, or follow from measured constants, ωB97M-V's values with 12 outer waters were 2.5 powers of ten off on average (50% of their mean size), with a mean error of +1.8. The other methods' average misses were: PBE0-D3(BJ) 3.3, r²SCAN-D4 2.9, CCSD(T) 2.5 (on 131). Between like-charged cases that differ only in the ion or the ligand, the 2741 changes were off by 67% of their measured mean size, and 92% of the 1754 of a power of ten or more had the right sign. Within one oxidation state, the 2708 changes were off by 67% of their measured mean size, and 92% of the 1736 of a power of ten or more had the right sign. The check of ωB97M-V, whose marks were 2 powers of ten, 50% and 85%, was missed. For the 270 with a ligand that we class, like this one, as binding by one donor, the mean error was +0.3, with a standard deviation of 1.9. For the 78 with this case's charges, the mean error was +2.4, with a standard deviation of 1.8. Too few have this ion or this ligand to give an error for those.", "scatter": "Independent searches of one solute's outer waters scatter by about 6 kJ/mol, which here is a standard deviation of about 1.3 in the value.", "log₁₀ K of binding": {"ωB97M-V": 9.4, "PBE0-D3(BJ)": 10.9, "r²SCAN-D4": 12.0, "CCSD(T)": 10.2}, "agreement": "The 4 methods agree in sign, and span 2.6, or 28% of ωB97M-V's value. They share the structures and the model of the water, whose errors aren't in that spread."}, {"model": "with no outer waters", "equation": "[Ru(H₂O)₆]²⁺ + NH₂OH ⇌ [Ru(NH₂OH)(H₂O)₅]²⁺ + H₂O", "known_error": "Against 553 binding constants that were measured, or follow from measured constants, ωB97M-V's values with no outer waters were 9.3 powers of ten off on average (185% of their mean size), with a mean error of +9.3. The other methods' average misses were: PBE0-D3(BJ) 10.0, r²SCAN-D4 10.1, LC-ωPBE-D3(BJ) 10.4, CCSD(T) 9.1 (on 188). Between like-charged cases that differ only in the ion or the ligand, the 2741 changes were off by 121% of their measured mean size, and 93% of the 1754 of a power of ten or more had the right sign. Within one oxidation state, the 2708 changes were off by 120% of their measured mean size, and 93% of the 1736 of a power of ten or more had the right sign. The check of ωB97M-V, whose marks were 2 powers of ten, 50% and 85%, was missed. For the 270 with a ligand that we class, like this one, as binding by one donor, the mean error was +6.9, with a standard deviation of 5.1. For the 78 with this case's charges, the mean error was +4.3, with a standard deviation of 3.5. Too few have this ion or this ligand to give an error for those.", "log₁₀ K of binding": {"ωB97M-V": 9.1, "PBE0-D3(BJ)": 11.1, "r²SCAN-D4": 11.9, "LC-ωPBE-D3(BJ)": 10.0, "CCSD(T)": 10.0}, "agreement": "The 5 methods agree in sign, and span 2.8, or 31% of ωB97M-V's value. They share the structures and the model of the water, whose errors aren't in that spread.", "in_another_continuum": {"ωB97M-V in C-PCM": 8.8}}], "free_energy's_parts_kJ_per_mol": {"ωB97M-V energy in a vacuum": -88.9, "ωB97M-V SMD solvation": 21.7, "B3LYP-D4 nuclear motion, with spin and symmetry": 15.0, "total with no outer waters": -52.2, "ωB97M-V change to the model with outer waters": -1.6, "total with 12 outer waters": -53.8}, "second_search": {"about": "The species were searched again, with twice the starts and other random numbers, and their outer waters once more. The record's other values are the first search's.", "equation": "[Ru(H₂O)₆]²⁺ + NH₂OH ⇌ [Ru(NH₂OH)(H₂O)₅]²⁺ + H₂O", "ωB97M-V's log₁₀ K of binding": {"with 12 outer waters": 10.0, "with no outer waters": 8.9}, "ωB97M-V_free_energy_above_the_first_search's_form_with_no_outer_waters_kJ_per_mol": {"[Ru(H₂O)₆]²⁺": -1.3, "NH₂OH": 0.0, "[Ru(NH₂OH)(H₂O)₅]²⁺": 0.1}}, "species": [{"species": "[Ru(H₂O)₆]²⁺", "spin": "singlet", "spins_tried": ["singlet"], "coordination_number": 6, "shape": "octahedral", "bonds_to_the_centre": [{"donor": "H₂O", "B3LYP-D4_lengths_Å": [2.135, 2.136, 2.136, 2.136, 2.136, 2.136], "ωB97M-V_bond_orders": [0.29, 0.29, 0.29, 0.29, 0.29, 0.29]}], "ωB97M-V_charges_e": {"Ru": 0.95, "H₂O, on average": 0.18}, "most_positive_proton": {"on": "O", "ωB97M-V_charge_e": 0.436, "B3LYP-D4_bond_length_Å": 0.972}, "ωB97M-V_levels_eV": {"highest filled": -8.436, "lowest empty": 0.302}, "ωB97M-V_dipole_D": 0.05, "ωB97M-V_SMD_solvation_energy_kJ_per_mol": -910.0, "CCSD_T1_diagnostic": 0.0131, "B3LYP-D4_zero_point_energy_kJ_per_mol": 397.6, "B3LYP-D4_symmetric_stretch_of_the_bonds_to_the_centre_cm⁻¹": 395, "symmetry_number": 24, "searched": {"relaxations by the learned potential": 264, "constitutions ranked by DFT": 4, "forms that DFT began to relax": 5}, "its_clusters_with_outer_waters": [{"hydrogen_bonds_given_to_the_outer_waters": 12, "hydrogen_bonds_taken_from_them": 4, "ωB97M-V_charge_on_them_e": 0.64, "B3LYP-D4_bonds_to_the_centre_Å": {"H₂O": [2.15, 2.151, 2.154, 2.156, 2.156, 2.159]}, "ωB97M-V_chemical_potential_less_that_with_no_outer_waters_kJ_per_mol": -32.8}, {"hydrogen_bonds_given_to_the_outer_waters": 12, "hydrogen_bonds_taken_from_them": 5, "ωB97M-V_charge_on_them_e": 0.59, "B3LYP-D4_bonds_to_the_centre_Å": {"H₂O": [2.145, 2.152, 2.152, 2.159, 2.161, 2.165]}, "ωB97M-V_chemical_potential_less_that_with_no_outer_waters_kJ_per_mol": -34.3}, {"hydrogen_bonds_given_to_the_outer_waters": 12, "hydrogen_bonds_taken_from_them": 5, "ωB97M-V_charge_on_them_e": 0.61, "B3LYP-D4_bonds_to_the_centre_Å": {"H₂O": [2.147, 2.152, 2.154, 2.155, 2.155, 2.16]}, "ωB97M-V_chemical_potential_less_that_with_no_outer_waters_kJ_per_mol": -34.3}]}, {"species": "NH₂OH", "spin": "singlet", "the_ligands'_movable_protons_are_on": {"O on N": 1}, "most_positive_proton": {"on": "O", "ωB97M-V_charge_e": 0.421, "B3LYP-D4_bond_length_Å": 0.969}, "ωB97M-V_most_negative_donor's_charge_e": -0.55, "ωB97M-V_levels_eV": {"highest filled": -10.035, "lowest empty": 1.509}, "ωB97M-V_dipole_D": 0.78, "ωB97M-V_SMD_solvation_energy_kJ_per_mol": -21.9, "CCSD_T1_diagnostic": 0.0104, "B3LYP-D4_zero_point_energy_kJ_per_mol": 104.1, "symmetry_number": 1, "searched": {"relaxations by the learned potential": 132, "constitutions ranked by DFT": 2, "forms that DFT began to relax": 3}, "its_clusters_with_outer_waters": [{"hydrogen_bonds_given_to_the_outer_waters": 2, "hydrogen_bonds_taken_from_them": 2, "ωB97M-V_charge_on_them_e": -0.06, "ωB97M-V_chemical_potential_less_that_with_no_outer_waters_kJ_per_mol": 6.5}, {"hydrogen_bonds_given_to_the_outer_waters": 2, "hydrogen_bonds_taken_from_them": 2, "ωB97M-V_charge_on_them_e": -0.05, "ωB97M-V_chemical_potential_less_that_with_no_outer_waters_kJ_per_mol": 9.8}, {"hydrogen_bonds_given_to_the_outer_waters": 1, "hydrogen_bonds_taken_from_them": 2, "ωB97M-V_charge_on_them_e": -0.06, "ωB97M-V_chemical_potential_less_that_with_no_outer_waters_kJ_per_mol": 15.2}]}, {"species": "[Ru(NH₂OH)(H₂O)₅]²⁺", "spin": "singlet", "spins_tried": ["singlet"], "coordination_number": 6, "shape": "octahedral", "opposite_each_other": ["H₂O and H₂O", "H₂O and H₂O", "H₂O and amine N of NH₂OH"], "bonds_to_the_centre": [{"donor": "amine N of NH₂OH", "B3LYP-D4_lengths_Å": [2.054], "ωB97M-V_bond_orders": [0.47]}, {"donor": "H₂O", "B3LYP-D4_lengths_Å": [2.135, 2.135, 2.137, 2.139, 2.178], "ωB97M-V_bond_orders": [0.29, 0.3, 0.29, 0.29, 0.24]}], "ωB97M-V_charges_e": {"Ru": 0.9, "NH₂OH": 0.26, "H₂O, on average": 0.17}, "the_ligands'_movable_protons_are_on": {"O on N": 1}, "most_positive_proton": {"on": "O", "ωB97M-V_charge_e": 0.437, "B3LYP-D4_bond_length_Å": 0.972}, "ωB97M-V_levels_eV": {"highest filled": -8.407, "lowest empty": 0.385}, "ωB97M-V_dipole_D": 4.34, "ωB97M-V_SMD_solvation_energy_kJ_per_mol": -879.4, "CCSD_T1_diagnostic": 0.0136, "B3LYP-D4_zero_point_energy_kJ_per_mol": 446.2, "symmetry_number": 4, "searched": {"relaxations by the learned potential": 528, "constitutions ranked by DFT": 33, "forms that DFT began to relax": 5}, "B3LYP-D4_harmonic_wavenumbers_cm⁻¹": "13 44 88 104 109 113 128 133 139 153 164 169 185 191 210 276 291 354 380 390 393 396 486 538 555 562 571 590 649 697 707 716 721 750 916 1254 1312 1393 1582 1592 1593 1595 1596 1600 3400 3471 3697 3706 3726 3731 3734 3739 3789 3797 3800 3803 3809", "B3LYP-D4_atoms_Å": "Ru 0.000 0.000 0.000; N -1.629 -1.245 -0.132; O -1.248 -2.625 -0.227; H -2.198 -1.036 -0.962; H -2.249 -1.165 0.684; O 0.642 -0.986 1.784; O 1.099 -1.333 -1.255; O -0.606 1.047 -1.760; O 1.747 1.293 0.146; O -1.051 1.389 1.241; H -2.061 -3.143 -0.371; H 0.653 -1.956 1.718; H 1.541 -0.740 2.061; H 0.733 -2.233 -1.191; H 2.040 -1.415 -1.027; H -0.507 0.521 -2.572; H -1.531 1.343 -1.760; H 1.979 1.728 -0.691; H 1.635 2.017 0.784; H -1.850 1.772 0.842; H -1.347 1.009 2.086", "its_clusters_with_outer_waters": [{"hydrogen_bonds_given_to_the_outer_waters": 9, "hydrogen_bonds_taken_from_them": 4, "ωB97M-V_charge_on_them_e": 0.52, "B3LYP-D4_bonds_to_the_centre_Å": {"amine N of NH₂OH": [2.061], "H₂O": [2.145, 2.148, 2.151, 2.157, 2.187]}, "ωB97M-V_chemical_potential_less_that_with_no_outer_waters_kJ_per_mol": -33.9}], "the_first_cluster's_B3LYP-D4_atoms_Å": "Ru 0.000 0.000 0.000; N -1.378 -1.152 -1.011; O -0.850 -2.410 -1.475; H -1.724 -0.661 -1.845; H -2.206 -1.373 -0.449; O -0.285 -1.067 1.839; O 1.586 -1.377 -0.448; O 0.246 1.114 -1.830; O 1.503 1.209 1.029; O -1.567 1.357 0.576; H -1.514 -2.786 -2.126; H -0.575 -2.003 1.686; H 0.533 -1.126 2.356; H 2.208 -1.080 -1.162; H 1.177 -2.188 -0.791; H 0.345 0.469 -2.577; H -0.585 1.623 -2.007; H 2.086 1.629 0.359; H 1.065 1.951 1.515; H -1.952 1.767 -0.238; H -2.316 0.880 1.039; O -4.527 -1.986 -1.711; H -5.439 -2.226 -1.937; H -3.958 -2.530 -2.305; O -2.215 2.201 -1.906; H -2.505 3.075 -2.205; H -2.789 1.529 -2.371; O 0.649 -0.952 -3.563; H 0.358 -1.633 -2.926; H 1.617 -0.876 -3.423; O -3.629 0.308 -3.157; H -3.021 -0.138 -3.787; H -3.997 -0.415 -2.604; O 3.170 -0.448 -2.448; H 4.080 -0.768 -2.545; H 3.234 0.489 -2.145; O -1.828 -1.038 -4.845; H -1.874 -0.977 -5.811; H -0.883 -0.920 -4.608; O 2.748 2.031 -1.333; H 3.045 2.908 -1.620; H 1.817 1.936 -1.645; O -2.630 -3.138 -3.310; H -2.383 -2.484 -4.011; H -2.599 -4.016 -3.719; O -1.236 -3.485 1.057; H -0.970 -3.403 0.115; H -0.900 -4.341 1.363; O -3.890 -2.474 0.971; H -3.038 -2.957 1.006; H -4.128 -2.404 0.018; O -0.145 2.992 2.253; H -0.808 2.545 1.674; H -0.116 3.912 1.949; O -3.480 0.057 1.866; H -3.638 -0.866 1.530; H -4.346 0.492 1.839"}], "notes_on_the_results": {"doubts": ["[Ru(H₂O)₆]²⁺: In a cluster with outer waters: It has an imaginary wavenumber of 140i cm⁻¹, which was counted as real, so it may not be a minimum."]}, "run_times": ["a search by a learned potential (OrbMol-v2, with a cheap continuum), with single points by B3LYP-D4 in C-PCM water in PySCF, 4 runs (3 to 24 atoms): 18 to 290 s each on 8 vCPUs (AMD EPYC).", "relaxation of the likeliest forms by B3LYP-D4 in C-PCM water, in PySCF, 4 runs (19 to 21 atoms): 247 to 414 s each on 8 vCPUs (AMD EPYC, Intel Xeon).", "a search by a learned potential (OrbMol-v2, with a cheap continuum), with single points and forces by B3LYP-D4 in C-PCM water in PySCF, 3 runs (19 to 24 atoms): 185 to 450 s each on 8 vCPUs (AMD EPYC).", "relaxation of the likeliest forms by B3LYP-D4 in C-PCM water, in PySCF, 3 runs (3 to 5 atoms): 17 to 33 s each on 4 vCPUs (AMD EPYC).", "vibrations by B3LYP-D4 in C-PCM water, in PySCF, 3 runs (3 to 5 atoms): 5 to 16 s each on 4 vCPUs (AMD EPYC, Intel Xeon).", "def2-TZVPD single points in PySCF, in four functionals in SMD water, and in ωB97M-V also in C-PCM and a vacuum, 19 runs (3 to 21 atoms): 11 to 526 s each on 4 vCPUs (AMD EPYC, Intel Xeon).", "vibrations by B3LYP-D4 in C-PCM water, in PySCF, 4 runs (19 to 21 atoms): 259 to 475 s each on 16 vCPUs (AMD EPYC, Intel Xeon).", "a search of outer waters by a learned potential (OrbMol-v2, with a cheap continuum), 10 runs (41 to 57 atoms): 557 to 1,328 s each on 32 vCPUs (AMD EPYC, Intel Xeon).", "relaxation with outer waters by B3LYP-D4 in C-PCM water, in PySCF, 10 runs (41 to 57 atoms): 406 to 823 s each on 16 vCPUs (AMD EPYC).", "vibrations with outer waters by B3LYP-D4 in C-PCM water, in PySCF, 16 runs (41 to 57 atoms): 777 to 2,844 s each on 32 vCPUs (AMD EPYC, Intel Xeon).", "def2-TZVPD single points in PySCF, in three functionals in SMD water, 6 runs (55 to 57 atoms): 909 to 1,195 s each on 16 vCPUs (AMD EPYC, Intel Xeon).", "def2-TZVPD single points in PySCF, in three functionals in SMD water, 4 runs (41 atoms): 702 to 901 s each on 8 vCPUs (AMD EPYC, Intel Xeon).", "a search by a learned potential (OrbMol-v2, with a cheap continuum), with single points by B3LYP-D4 in C-PCM water in PySCF, 3 runs (5 to 24 atoms): 31 to 232 s each on 16 vCPUs (AMD EPYC).", "a search by a learned potential (OrbMol-v2, with a cheap continuum), with single points and forces by B3LYP-D4 in C-PCM water in PySCF, 3 runs (19 to 24 atoms): 134 to 324 s each on 16 vCPUs (AMD EPYC, Intel Xeon)."]}